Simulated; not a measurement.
{"formula": "Rb2LaYSe4", "space_group": "P2/m", "property": "refractive index and optical absorption", "method": {"name": "r²SCAN+rVV10 by independent particles, moved to HSE06's gap, without excitons, local fields, phonons or spin–orbit coupling", "program": "dft", "known_error": "In our tests on 54 crystals with direct gaps over 1.2 eV, it missed the refractive index measured below the gap by 3% on average, while Abbe numbers were about a quarter too high, and absorption near the edge was often only half the measured."}, "notes": ["r²SCAN+rVV10 misplaces the f levels of La, so the transitions from or to them are unreliable.", "The onsets share the error of HSE06's gap. In our tests on 150 semiconductors to which it gave 1 to 4 eV, HSE06 missed the measured gap by 0.3 eV on average, and was up to about 1 eV too narrow in ionic ones.", "The remaining notes are on the crystal's structure and ground state.", "The gap in r²SCAN+rVV10 is typically 20 to 30% too narrow, by our tests."], "caution": "Some of these results are doubtful; see the notes after them.", "values": {"refractive_index_at_long_wavelengths": 2.24, "electronic_permittivity": 5.03, "refractive_index_at_589_nm": 2.39, "refractive_index_at_589_nm_by_polarisation": {"perpendicular to the ab plane": 2.29, "along b": 2.43, "along a": 2.44}, "birefringence_at_long_wavelengths": 0.111, "birefringence_at_589_nm": 0.152, "abbe_number": 11, "onset_of_direct_absorption_at_1_per_μm_eV": 3.24, "onset_above_band_gap_eV": 0.41, "onset_of_direct_absorption_at_10_per_μm_eV": 3.47, "direct_absorption_at_589_nm_per_μm": 0, "efficiency_of_an_ideal_solar_cell_0.5_μm_thick_by_direct_absorption_percent": 2.3}, "structure": {"cell": {"a": 7.489, "b": 4.32, "c": 8.277, "beta": 107.5}, "sites": [["Rb", "1a", 0, 0, 0], ["Rb", "1e", 0.5, 0.5, 0], ["La", "1f", 0, 0.5, 0.5], ["Y", "1g", 0.5, 0, 0.5], ["Se", "2m", 0.2455, 0, 0.7032], ["Se", "2n", 0.2771, 0.5, 0.301]], "relaxed_in": "r²SCAN+rVV10", "starting_structure": "a calculated one from the Alexandria database"}, "ground_state": {"method": "r²SCAN+rVV10", "program": "dft", "energy_above_hull_meV_per_atom": 9, "magnetic_order": "none"}, "notes_on_the_results": {"notes": ["Every transition is moved up by 0.45 eV, which makes the least direct gap 2.85 eV, as in HSE06. That is also its band gap, to within 0.02 eV.", "The transition across r²SCAN+rVV10's least direct gap, at Γ, is weak: its Kane energy 2|p|²/m is 0.01 eV, as a mean over polarisations. That is summed over the 2 transitions within about 0.03 eV of the lowest. The first transition at that point whose mean Kane energy is 1 eV or more lies 0.60 eV higher.", "Direct absorption that is under 1 per μm, but can still matter in a thick piece, begins at the least direct gap of 2.85 eV.", "Some polarisation reaches 1 per μm at 3.20 eV, and at 3.33 eV all of them do, a spread of 0.13 eV. The first polarisation lies along b and the last nearly perpendicular to the ab plane, 90° apart.", "Up to 10 eV, the mean ε₂, smoothed by 0.1 eV, has peaks of 6.5 at 4.0 eV and 7.5 at 7.2 eV.", "Sunlight (AM1.5G) offers 2.8 mA/cm² above the band gap of 2.84 eV, of which a film 500 nm thick on a mirror, with no reflection at its front, absorbs 1.0. With only the radiative loss of a perfect absorber with that gap, a film's efficiency would be 2.3%.", "Spin–orbit coupling, which is left out, narrows the least direct gap by 0.14 eV, and may move the onsets by as much. The Abbe number would be lower, with the edge so near to blue light."]}, "run_times": {"this_property": ["HSE06 single point with band energies (8 atoms, 48 k-points, bands at 5 k-points): 12 s on 16 vCPUs (Intel Xeon).", "r²SCAN+rVV10 single point with independent-particle optics (8 atoms, 72 k-points, 36-point k-mesh for the optics, 114 bands, k·p interpolation between the k-points): 72 s on 4 vCPUs (Intel Xeon).", "r²SCAN+rVV10 single point with independent-particle optics (8 atoms, 72 k-points, 1 k-point for the optics, 34 empty bands): 37 s on 4 vCPUs (Intel Xeon).", "Together these used 10 vCPU-minutes."]}}